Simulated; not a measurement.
{"formula": "HfTiSn", "space_group": "P6_3/mmc", "property": "magnetic ground state among collinear orders", "method": {"name": "r²SCAN", "program": "dft", "known_error": "On metals with no moment on V to Ni or in an f shell in our tests, it told rightly whether a magnet has a net moment or is an antiferromagnet in 4 of 7, gave moments to 7 of 18 that have no magnetic order, and made weak magnets' moments several times too large. Its competing phases and elements may have used any of our builds. Put on one zero, their energies agreed within 0.13 meV per atom in nine of ten, but about one magnetic run in fifty ended in another state."}, "notes": ["The moments are spins alone, and a site's is that within a sphere whose radius is about 0.4 of its atom's shortest bond.", "The values with spin–orbit coupling rest on a further run, with no atom moved and the spins started along c. All the others leave it out."], "caution": "Some of these results are doubtful; see the notes after them.", "values": {"magnetic_order": "antiferromagnetic", "kind_of_order_is_decided_in_this_method": false, "net_moment_μB_per_formula_unit": 0.0, "site_moments_μB": {"Ti": [0.38, -0.38]}, "with_spin_orbit": {"sizes_of_spin_moments_μB": {"Ti": 0.34}}, "without_it_on_the_same_k_points": {"sizes_of_spin_moments_μB": {"Ti": 0.34}}, "list_of_orders": [{"order": "the ground state's order (spins opposed in all of the Ti–Ti pairs at 4.03 Å)", "energy_meV_per_magnetic_atom": -0.4}, {"order": "no moments", "energy_meV_per_magnetic_atom": 0}]}, "structure": {"cell": {"a": 4.827, "c": 5.838}, "sites": [["Hf", "2a", 0, 0, 0], ["Ti", "2c", "1/3", "2/3", 0.25], ["Sn", "2d", "1/3", "2/3", 0.75]], "relaxed_in": "r²SCAN", "starting_structure": "a calculated one from the Alexandria database"}, "ground_state": {"method": "r²SCAN", "program": "dft", "energy_above_hull_meV_per_atom": 52}, "notes_on_the_results": {"notes": ["By their coarse meshes of k-points, the list's energies can be several meV off.", "The magnetic order is undecided, since the lowest states are too close to rank with confidence. The values are for one of them. Spins are opposed in all of the Ti–Ti pairs at 4.04 Å and in none at 4.83 Å. The spins form alternating (001) layers, 2.9 Å apart. Only some starts reach its moments, and DFT often gives such a metal moments that the real one lacks, so this one's may not be real.", "This is the lowest state found from nine collinear starts. The list's distances and energies, per Ti, are from rougher runs with fewer k-points, on the structure relaxed from parallel spins. With the two compared states relaxed and with the full k-points, this state lies 1.2 meV per Ti below the state without moments."]}}